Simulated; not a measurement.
{"series": "dissociative adsorption, as the site's atoms change (reaction: SiH₃Cl(g) → SiH₂Cl* + H*; crystal: Si; face: (001)-2×1; cover of the other sites: none; site: the two atoms of one dimer)", "what_changes": "the site's atoms", "about": "These values are gathered from the members' own records, and the series may have further members that aren't given here. A pair of members is compared in the methods that have both. The methods disagree on it if two put it in opposite orders, each by more than any stated margin, and it's otherwise too close to tell if one is within that margin. Signs are counted likewise. A percentage is null where the mean size is within the margin. Agreement between methods doesn't show that they're right.", "quantities": [{"quantity": "the barrier from the lowest earlier minimum on the surface to the saddle, in eV", "methods_and_checks": ["Plane-wave PAW DFT on slabs in the DFT code, with no zero-point terms. A learned potential proposed the structures, r²SCAN+rVV10 converged them, and any other method is a single point on those. This sort of step missed our check against measurements. Against 3 measured activation energies of hydrides' and HCl's sticking on Si(001) and Ge(001), with zero-point terms added and the lowest of our mechanisms for each, r²SCAN+rVV10 was off by 0.33 eV on average (98% of their mean size), and too low in each. On the same structures the error was 0.26 eV (77%) in HSE06-D3(BJ), 0.21 eV (62%) in rev-vdW-DF2, 0.19 eV (57%) in RPBE. An apparent activation energy of sticking is only a rough measure of the saddle's energy from the gas. RPBE has no dispersion term, so can put a state that dispersion binds, as it does a large adsorbed molecule, far too high. The methods' agreement is therefore also counted without it."], "members": [{"member": "at the two atoms of one dimer (bare Ge and bare Ge)", "r²SCAN+rVV10": 0.48, "HSE06-D3(BJ)": 0.55, "rev-vdW-DF2": 0.62, "RPBE": 0.57}, {"member": "at the two atoms of one dimer (bare Si and bare Ge)", "r²SCAN+rVV10": 0.25, "HSE06-D3(BJ)": 0.31, "rev-vdW-DF2": 0.34, "RPBE": 0.36}, {"member": "at the two atoms of one dimer (bare Si and bare Si)", "note": "Its own record lists a doubt.", "r²SCAN+rVV10": 0.09, "HSE06-D3(BJ)": 0.14, "rev-vdW-DF2": 0.16, "RPBE": 0.15}], "agreement": {"margin": 0.03, "all methods but RPBE": {"on_each_member's_sign": {"agree": 3, "disagree": 0}, "on_each_pair's_order": {"agree": 3, "disagree": 0}}, "all methods": {"on_each_member's_sign": {"agree": 3, "disagree": 0}, "on_each_pair's_order": {"agree": 3, "disagree": 0}}, "HSE06-D3(BJ) against r²SCAN+rVV10": {"on_each_member's_sign": {"agree": 3, "disagree": 0}, "on_each_pair's_order": {"agree": 3, "disagree": 0}, "mean_difference": 0.06, "mean_absolute_difference_as_percent_of_the_mean_size": 22.0, "mean_absolute_difference_in_changes_between_members_as_percent_of_their_mean_size": 5.1}, "rev-vdW-DF2 against r²SCAN+rVV10": {"on_each_member's_sign": {"agree": 3, "disagree": 0}, "on_each_pair's_order": {"agree": 3, "disagree": 0}, "mean_difference": 0.1, "mean_absolute_difference_as_percent_of_the_mean_size": 36.6, "mean_absolute_difference_in_changes_between_members_as_percent_of_their_mean_size": 17.9}, "RPBE against r²SCAN+rVV10": {"on_each_member's_sign": {"agree": 3, "disagree": 0}, "on_each_pair's_order": {"agree": 3, "disagree": 0}, "mean_difference": 0.0867, "mean_absolute_difference_as_percent_of_the_mean_size": 31.7, "mean_absolute_difference_in_changes_between_members_as_percent_of_their_mean_size": 12.8}}}, {"quantity": "the largest rise on the whole way from the reactants to the products, any desorption included, in eV", "methods_and_checks": ["Plane-wave PAW DFT on slabs in the DFT code, with no zero-point terms. A learned potential proposed the structures, r²SCAN+rVV10 converged them, and any other method is a single point on those. This sort of step missed our check against measurements. Against 3 measured activation energies of hydrides' and HCl's sticking on Si(001) and Ge(001), with zero-point terms added and the lowest of our mechanisms for each, r²SCAN+rVV10 was off by 0.33 eV on average (98% of their mean size), and too low in each. On the same structures the error was 0.26 eV (77%) in HSE06-D3(BJ), 0.21 eV (62%) in rev-vdW-DF2, 0.19 eV (57%) in RPBE. An apparent activation energy of sticking is only a rough measure of the saddle's energy from the gas. RPBE has no dispersion term, so can put a state that dispersion binds, as it does a large adsorbed molecule, far too high. The methods' agreement is therefore also counted without it."], "members": [{"member": "at the two atoms of one dimer (bare Ge and bare Ge)", "r²SCAN+rVV10": 0.48, "HSE06-D3(BJ)": 0.55, "rev-vdW-DF2": 0.62, "RPBE": 0.63}, {"member": "at the two atoms of one dimer (bare Si and bare Ge)", "r²SCAN+rVV10": 0.25, "HSE06-D3(BJ)": 0.31, "rev-vdW-DF2": 0.34, "RPBE": 0.36}, {"member": "at the two atoms of one dimer (bare Si and bare Si)", "note": "Its own record lists a doubt.", "r²SCAN+rVV10": 0.09, "HSE06-D3(BJ)": 0.14, "rev-vdW-DF2": 0.16, "RPBE": 0.15}], "agreement": {"margin": 0.03, "all methods but RPBE": {"on_each_member's_sign": {"agree": 3, "disagree": 0}, "on_each_pair's_order": {"agree": 3, "disagree": 0}}, "all methods": {"on_each_member's_sign": {"agree": 3, "disagree": 0}, "on_each_pair's_order": {"agree": 3, "disagree": 0}}, "HSE06-D3(BJ) against r²SCAN+rVV10": {"on_each_member's_sign": {"agree": 3, "disagree": 0}, "on_each_pair's_order": {"agree": 3, "disagree": 0}, "mean_difference": 0.06, "mean_absolute_difference_as_percent_of_the_mean_size": 22.0, "mean_absolute_difference_in_changes_between_members_as_percent_of_their_mean_size": 5.1}, "rev-vdW-DF2 against r²SCAN+rVV10": {"on_each_member's_sign": {"agree": 3, "disagree": 0}, "on_each_pair's_order": {"agree": 3, "disagree": 0}, "mean_difference": 0.1, "mean_absolute_difference_as_percent_of_the_mean_size": 36.6, "mean_absolute_difference_in_changes_between_members_as_percent_of_their_mean_size": 17.9}, "RPBE against r²SCAN+rVV10": {"on_each_member's_sign": {"agree": 3, "disagree": 0}, "on_each_pair's_order": {"agree": 3, "disagree": 0}, "mean_difference": 0.107, "mean_absolute_difference_as_percent_of_the_mean_size": 39.0, "mean_absolute_difference_in_changes_between_members_as_percent_of_their_mean_size": 23.1}}}, {"quantity": "the saddle's energy from the gas, in eV", "methods_and_checks": ["Plane-wave PAW DFT on slabs in the DFT code, with no zero-point terms. A learned potential proposed the structures, r²SCAN+rVV10 converged them, and any other method is a single point on those. This sort of step missed our check against measurements. Against 3 measured activation energies of hydrides' and HCl's sticking on Si(001) and Ge(001), with zero-point terms added and the lowest of our mechanisms for each, r²SCAN+rVV10 was off by 0.33 eV on average (98% of their mean size), and too low in each. On the same structures the error was 0.26 eV (77%) in HSE06-D3(BJ), 0.21 eV (62%) in rev-vdW-DF2, 0.19 eV (57%) in RPBE. An apparent activation energy of sticking is only a rough measure of the saddle's energy from the gas. RPBE has no dispersion term, so can put a state that dispersion binds, as it does a large adsorbed molecule, far too high. The methods' agreement is therefore also counted without it."], "members": [{"member": "at the two atoms of one dimer (bare Ge and bare Ge)", "r²SCAN+rVV10": 0.02, "HSE06-D3(BJ)": -0.01, "rev-vdW-DF2": 0.19, "RPBE": 0.63}, {"member": "at the two atoms of one dimer (bare Si and bare Ge)", "r²SCAN+rVV10": -0.25, "HSE06-D3(BJ)": -0.29, "rev-vdW-DF2": -0.09, "RPBE": 0.36}, {"member": "at the two atoms of one dimer (bare Si and bare Si)", "note": "Its own record lists a doubt.", "r²SCAN+rVV10": -0.39, "HSE06-D3(BJ)": -0.46, "rev-vdW-DF2": -0.27, "RPBE": 0.13}], "agreement": {"margin": 0.03, "all methods but RPBE": {"on_each_member's_sign": {"agree": 2, "disagree": 0, "too_close_to_tell": 1}, "on_each_pair's_order": {"agree": 3, "disagree": 0}}, "all methods": {"on_each_member's_sign": {"agree": 0, "disagree": 2, "too_close_to_tell": 1}, "on_each_pair's_order": {"agree": 3, "disagree": 0}}, "HSE06-D3(BJ) against r²SCAN+rVV10": {"on_each_member's_sign": {"agree": 2, "disagree": 0, "too_close_to_tell": 1}, "on_each_pair's_order": {"agree": 3, "disagree": 0}, "mean_difference": -0.0467, "mean_absolute_difference_as_percent_of_the_mean_size": 21.2, "mean_absolute_difference_in_changes_between_members_as_percent_of_their_mean_size": 9.8}, "rev-vdW-DF2 against r²SCAN+rVV10": {"on_each_member's_sign": {"agree": 2, "disagree": 0, "too_close_to_tell": 1}, "on_each_pair's_order": {"agree": 3, "disagree": 0}, "mean_difference": 0.15, "mean_absolute_difference_as_percent_of_the_mean_size": 68.2, "mean_absolute_difference_in_changes_between_members_as_percent_of_their_mean_size": 12.2}, "RPBE against r²SCAN+rVV10": {"on_each_member's_sign": {"agree": 0, "disagree": 2, "too_close_to_tell": 1}, "on_each_pair's_order": {"agree": 3, "disagree": 0}, "mean_difference": 0.58, "mean_absolute_difference_as_percent_of_the_mean_size": 263.6, "mean_absolute_difference_in_changes_between_members_as_percent_of_their_mean_size": 22.0}}}, {"quantity": "the adsorption energy, in eV", "methods_and_checks": ["Plane-wave PAW DFT on slabs in the DFT code, with no zero-point terms. A learned potential proposed the structures, r²SCAN+rVV10 converged them, and any other method is a single point on those. This sort of step missed our check against measurements. Against 3 measured activation energies of hydrides' and HCl's sticking on Si(001) and Ge(001), with zero-point terms added and the lowest of our mechanisms for each, r²SCAN+rVV10 was off by 0.33 eV on average (98% of their mean size), and too low in each. On the same structures the error was 0.26 eV (77%) in HSE06-D3(BJ), 0.21 eV (62%) in rev-vdW-DF2, 0.19 eV (57%) in RPBE. An apparent activation energy of sticking is only a rough measure of the saddle's energy from the gas. RPBE has no dispersion term, so can put a state that dispersion binds, as it does a large adsorbed molecule, far too high. The methods' agreement is therefore also counted without it."], "members": [{"member": "at the two atoms of one dimer (bare Ge and bare Ge)", "r²SCAN+rVV10": -0.46, "HSE06-D3(BJ)": -0.56, "rev-vdW-DF2": -0.43, "RPBE": 0.06}, {"member": "at the two atoms of one dimer (bare Si and bare Ge)", "r²SCAN+rVV10": -0.5, "HSE06-D3(BJ)": -0.59, "rev-vdW-DF2": -0.42, "RPBE": 0.0}, {"member": "at the two atoms of one dimer (bare Si and bare Si)", "note": "Its own record lists a doubt.", "r²SCAN+rVV10": -0.48, "HSE06-D3(BJ)": -0.6, "rev-vdW-DF2": -0.42, "RPBE": -0.02}], "agreement": {"margin": 0.03, "all methods but RPBE": {"on_each_member's_sign": {"agree": 3, "disagree": 0}, "on_each_pair's_order": {"agree": 0, "disagree": 0, "too_close_to_tell": 3}}, "all methods": {"on_each_member's_sign": {"agree": 0, "disagree": 1, "too_close_to_tell": 2}, "on_each_pair's_order": {"agree": 0, "disagree": 0, "too_close_to_tell": 3}}, "HSE06-D3(BJ) against r²SCAN+rVV10": {"on_each_member's_sign": {"agree": 3, "disagree": 0}, "on_each_pair's_order": {"agree": 0, "disagree": 0, "too_close_to_tell": 3}, "mean_difference": -0.103, "mean_absolute_difference_as_percent_of_the_mean_size": 21.5, "mean_absolute_difference_in_changes_between_members_as_percent_of_their_mean_size": null}, "rev-vdW-DF2 against r²SCAN+rVV10": {"on_each_member's_sign": {"agree": 3, "disagree": 0}, "on_each_pair's_order": {"agree": 0, "disagree": 0, "too_close_to_tell": 3}, "mean_difference": 0.0567, "mean_absolute_difference_as_percent_of_the_mean_size": 11.8, "mean_absolute_difference_in_changes_between_members_as_percent_of_their_mean_size": null}, "RPBE against r²SCAN+rVV10": {"on_each_member's_sign": {"agree": 0, "disagree": 1, "too_close_to_tell": 2}, "on_each_pair's_order": {"agree": 1, "disagree": 0, "too_close_to_tell": 2}, "mean_difference": 0.493, "mean_absolute_difference_as_percent_of_the_mean_size": 102.8, "mean_absolute_difference_in_changes_between_members_as_percent_of_their_mean_size": null}}}, {"quantity": "the reaction energy, in eV", "methods_and_checks": ["Plane-wave PAW DFT on slabs in the DFT code, with no zero-point terms. A learned potential proposed the structures, r²SCAN+rVV10 converged them, and any other method is a single point on those. This sort of step missed our check against measurements. Against 3 measured activation energies of hydrides' and HCl's sticking on Si(001) and Ge(001), with zero-point terms added and the lowest of our mechanisms for each, r²SCAN+rVV10 was off by 0.33 eV on average (98% of their mean size), and too low in each. On the same structures the error was 0.26 eV (77%) in HSE06-D3(BJ), 0.21 eV (62%) in rev-vdW-DF2, 0.19 eV (57%) in RPBE. An apparent activation energy of sticking is only a rough measure of the saddle's energy from the gas. RPBE has no dispersion term, so can put a state that dispersion binds, as it does a large adsorbed molecule, far too high. The methods' agreement is therefore also counted without it."], "members": [{"member": "at the two atoms of one dimer (bare Ge and bare Ge)", "r²SCAN+rVV10": -1.72, "HSE06-D3(BJ)": -1.83, "rev-vdW-DF2": -1.41, "RPBE": -0.89}, {"member": "at the two atoms of one dimer (bare Si and bare Ge)", "r²SCAN+rVV10": -2.04, "HSE06-D3(BJ)": -2.13, "rev-vdW-DF2": -1.76, "RPBE": -1.25}, {"member": "at the two atoms of one dimer (bare Si and bare Si)", "note": "Its own record lists a doubt.", "r²SCAN+rVV10": -2.4, "HSE06-D3(BJ)": -2.5, "rev-vdW-DF2": -2.18, "RPBE": -1.64}], "agreement": {"margin": 0.03, "all methods but RPBE": {"on_each_member's_sign": {"agree": 3, "disagree": 0}, "on_each_pair's_order": {"agree": 3, "disagree": 0}}, "all methods": {"on_each_member's_sign": {"agree": 3, "disagree": 0}, "on_each_pair's_order": {"agree": 3, "disagree": 0}}, "HSE06-D3(BJ) against r²SCAN+rVV10": {"on_each_member's_sign": {"agree": 3, "disagree": 0}, "on_each_pair's_order": {"agree": 3, "disagree": 0}, "mean_difference": -0.1, "mean_absolute_difference_as_percent_of_the_mean_size": 4.9, "mean_absolute_difference_in_changes_between_members_as_percent_of_their_mean_size": 2.9}, "rev-vdW-DF2 against r²SCAN+rVV10": {"on_each_member's_sign": {"agree": 3, "disagree": 0}, "on_each_pair's_order": {"agree": 3, "disagree": 0}, "mean_difference": 0.27, "mean_absolute_difference_as_percent_of_the_mean_size": 13.1, "mean_absolute_difference_in_changes_between_members_as_percent_of_their_mean_size": 13.2}, "RPBE against r²SCAN+rVV10": {"on_each_member's_sign": {"agree": 3, "disagree": 0}, "on_each_pair's_order": {"agree": 3, "disagree": 0}, "mean_difference": 0.793, "mean_absolute_difference_as_percent_of_the_mean_size": 38.6, "mean_absolute_difference_in_changes_between_members_as_percent_of_their_mean_size": 10.3}}}]}